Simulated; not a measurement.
{"material": "amorphous Sn₀.₇La₀.₃O₁.₈₅ on GaN", "family": "amorphous insulators on GaN and silicon carbide", "design": {"channel": "GaN", "host": "Sn", "guest": "La", "share": 0.3, "nitrogen": 0}, "what": "one periodic stack of amorphous Sn₀.₇La₀.₃O₁.₈₅ and GaN(0001), with two interfaces", "formula": "Ga120La12Sn28H18N120O83", "method": "Quenched from the melt with the learned potential PET-MAD, and partly relaxed in r²SCAN with the channel's inner planes held. The barriers use this stack's line-up, HSE06 edges for the channel, and dielectric-dependent PBE0 edges for the vibrating glass. The channel is two mirrored halves, whose backs are capped with hydrogen and face each other across a gap.", "check_against_measurements": {"summary": "Barriers for holes were compared with 18 photoemission values from three groups, mostly of simple oxides on GaN. A change of insulator within one group's values was 0.63 eV off, against 1.03 eV for predicting no change, but among the metal oxides alone it was hardly better than predicting no change. Barriers for electrons failed the same check (1.6 eV off, no better than no change), and oxynitrides, the interface's own dipole and the other properties are unchecked.", "properties": {"barrier for holes": {"bar": "missed, with an error in a change of 0.63 eV, where 0.5 was allowed and predicting no change gives 1.03", "least_change_taken_as_resolved": "0.65 eV"}}, "failed": {"barrier for electrons": "an error in a change of 1.63 eV, against a bar of 0.50 and 1.60 for predicting no change"}}, "known_limit": "Against 12 measured cases on GaN and SiC, ten of this method's conduction edges were within about 0.8 eV, as often high as low. MgO's was about 3 eV too low, and that of an oxide of Al and Ti 1.5 eV too high. So a change in the barrier for electrons between insulators was no better than predicting none.", "caveats": ["By our own rule, a cell is partly crystallised if its cations' strongest Bragg peak is over half a perfect crystal's. Glassy ones have 0.15 to 0.4 of it, and some lie between.", "The hybrid's gaps of these glasses can miss those of real films by about 2 eV either way. Silica's is 9.9 eV against a measured 8.9 (Afanas'ev and Stesmans, 2000), and MgO's barriers on GaN are 2.3 eV for holes and 0.1 for electrons, against a measured 1.2 and 2.8 (Supardan and colleagues, 2019)."], "quench_ps": 13.8, "partly_crystallised": false, "strongest_bragg_peak_of_the_cations": 0.241, "barriers_ev": {"electrons": -0.263, "holes": 0.952}, "r2scan_gap_at_one_k_point_ev": 2.181, "largest_force_left_ev_angstrom": 0.081, "structure_from_learned_potential": {"lattice_angstrom": [[9.567, 5.524, 0.0], [-9.567, 5.524, 0.0], [0.0, 0.0, 46.635]], "sites_fractional": [["Ga", 0.9998, 0.5011, 0.5993], ["Ga", 0.1671, 0.8337, 0.602], ["Ga", 0.0002, 0.9989, 0.6014], ["Ga", 0.1683, 0.3353, 0.5993], ["Ga", 0.3361, 0.6671, 0.5999], ["Ga", 0.3336, 0.1698, 0.6034], ["Ga", 0.5031, 0.5005, 0.6009], ["Ga", 0.6667, 0.834, 0.6027], ["Ga", 0.4951, 0.9952, 0.6025], ["Ga", 0.6699, 0.3401, 0.6016], ["Ga", 0.8337, 0.6676, 0.6011], ["Ga", 0.8352, 0.1694, 0.6011], ["N", 0.1697, 0.6693, 0.5875], ["N", 0.3319, 0.0022, 0.5886], ["N", 0.166, 0.1657, 0.588], ["N", 0.3371, 0.5009, 0.5871], ["N", 0.5031, 0.835, 0.5873], ["N", 0.4999, 0.3334, 0.5878], ["N", 0.668, 0.6695, 0.5878], ["N", 0.8333, 0.0002, 0.5885], ["N", 0.6649, 0.1673, 0.5895], ["N", 0.8333, 0.5033, 0.5866], ["N", 0.0012, 0.8334, 0.588], ["N", 0.0006, 0.3328, 0.5865], ["Ga", 0.1673, 0.6676, 0.5458], ["Ga", 0.3332, 0.0006, 0.5466], ["Ga", 0.167, 0.1661, 0.5461], ["Ga", 0.3343, 0.5004, 0.5455], ["Ga", 0.5012, 0.8341, 0.5459], ["Ga", 0.4997, 0.333, 0.5462], ["Ga", 0.6669, 0.6674, 0.5461], ["Ga", 0.833, 0.9997, 0.5463], ["Ga", 0.666, 0.1666, 0.5468], ["Ga", 0.8327, 0.5003, 0.5454], ["Ga", 0.0003, 0.8331, 0.5461], ["Ga", 0.9998, 0.3328, 0.5453], ["N", 0.0, 0.5, 0.5322], ["N", 0.1667, 0.8333, 0.5322], ["N", 0.0, 0.0, 0.5322], ["N", 0.1667, 0.3333, 0.5322], ["N", 0.3333, 0.6667, 0.5322], ["N", 0.3333, 0.1667, 0.5322], ["N", 0.5, 0.5, 0.5322], ["N", 0.6667, 0.8333, 0.5322], ["N", 0.5, 0.0, 0.5322], ["N", 0.6667, 0.3333, 0.5322], ["N", 0.8333, 0.6667, 0.5322], ["N", 0.8333, 0.1667, 0.5322], ["Ga", 0.0, 0.5, 0.4903], ["Ga", 0.1667, 0.8333, 0.4903], ["Ga", 0.0, 0.0, 0.4903], ["Ga", 0.1667, 0.3333, 0.4903], ["Ga", 0.3333, 0.6667, 0.4903], ["Ga", 0.3333, 0.1667, 0.4903], ["Ga", 0.5, 0.5, 0.4903], ["Ga", 0.6667, 0.8333, 0.4903], ["Ga", 0.5, 0.0, 0.4903], ["Ga", 0.6667, 0.3333, 0.4903], ["Ga", 0.8333, 0.6667, 0.4903], ["Ga", 0.8333, 0.1667, 0.4903], ["N", 0.1667, 0.6667, 0.4765], ["N", 0.3333, 1.0, 0.4765], ["N", 0.1667, 0.1667, 0.4765], ["N", 0.3333, 0.5, 0.4765], ["N", 0.5, 0.8333, 0.4765], ["N", 0.5, 0.3333, 0.4765], ["N", 0.6667, 0.6667, 0.4765], ["N", 0.8333, 1.0, 0.4765], ["N", 0.6667, 0.1667, 0.4765], ["N", 0.8333, 0.5, 0.4765], ["N", 0.0, 0.8333, 0.4765], ["N", 1.0, 0.3333, 0.4765], ["Ga", 0.1667, 0.6667, 0.4346], ["Ga", 0.3333, 1.0, 0.4346], ["Ga", 0.1667, 0.1667, 0.4346], ["Ga", 0.3333, 0.5, 0.4346], ["Ga", 0.5, 0.8333, 0.4346], ["Ga", 0.5, 0.3333, 0.4346], ["Ga", 0.6667, 0.6667, 0.4346], ["Ga", 0.8333, 1.0, 0.4346], ["Ga", 0.6667, 0.1667, 0.4346], ["Ga", 0.8333, 0.5, 0.4346], ["Ga", 0.0, 0.8333, 0.4346], ["Ga", 1.0, 0.3333, 0.4346], ["N", 0.0, 0.5, 0.4208], ["N", 0.1667, 0.8333, 0.4208], ["N", 0.0, 0.0, 0.4208], ["N", 0.1667, 0.3333, 0.4208], ["N", 0.3333, 0.6667, 0.4208], ["N", 0.3333, 0.1667, 0.4208], ["N", 0.5, 0.5, 0.4208], ["N", 0.6667, 0.8333, 0.4208], ["N", 0.5, 0.0, 0.4208], ["N", 0.6667, 0.3333, 0.4208], ["N", 0.8333, 0.6667, 0.4208], ["N", 0.8333, 0.1667, 0.4208], ["Ga", 0.0, 0.5, 0.3789], ["Ga", 0.1667, 0.8333, 0.3789], ["Ga", 0.0, 0.0, 0.3789], ["Ga", 0.1667, 0.3333, 0.3789], ["Ga", 0.3333, 0.6667, 0.3789], ["Ga", 0.3333, 0.1667, 0.3789], ["Ga", 0.5, 0.5, 0.3789], ["Ga", 0.6667, 0.8333, 0.3789], ["Ga", 0.5, 0.0, 0.3789], ["Ga", 0.6667, 0.3333, 0.3789], ["Ga", 0.8333, 0.6667, 0.3789], ["Ga", 0.8333, 0.1667, 0.3789], ["N", 0.1667, 0.6667, 0.3651], ["N", 0.3333, 1.0, 0.3651], ["N", 0.1667, 0.1667, 0.3651], ["N", 0.3333, 0.5, 0.3651], ["N", 0.5, 0.8333, 0.3651], ["N", 0.5, 0.3333, 0.3651], ["N", 0.6667, 0.6667, 0.3651], ["N", 0.8333, 1.0, 0.3651], ["N", 0.6667, 0.1667, 0.3651], ["N", 0.8333, 0.5, 0.3651], ["N", 0.0, 0.8333, 0.3651], ["N", 1.0, 0.3333, 0.3651], ["H", 0.3333, 1.0, 0.3433], ["H", 0.1667, 0.1667, 0.3433], ["H", 0.3333, 0.5, 0.3433], ["H", 0.5, 0.8333, 0.3433], ["H", 0.6667, 0.6667, 0.3433], ["H", 0.6667, 0.1667, 0.3433], ["H", 0.8333, 0.5, 0.3433], ["H", 0.0, 0.8333, 0.3433], ["H", 1.0, 0.3333, 0.3433], ["Ga", 0.9996, 0.4954, 0.9983], ["Ga", 0.1659, 0.8339, 0.9982], ["Ga", 0.9946, 0.9917, 0.0001], ["Ga", 0.1632, 0.326, 0.0019], ["Ga", 0.3315, 0.6637, 0.9994], ["Ga", 0.3343, 0.1634, 0.0023], ["Ga", 0.4941, 0.4934, 0.0002], ["Ga", 0.6647, 0.8318, 0.9987], ["Ga", 0.4976, 0.997, 0.0001], ["Ga", 0.6639, 0.3304, 0.0004], ["Ga", 0.8319, 0.6616, 0.0018], ["Ga", 0.8293, 0.164, 0.002], ["N", 0.1654, 0.6656, 0.0123], ["N", 0.332, 0.996, 0.0145], ["N", 0.1624, 0.1581, 0.0138], ["N", 0.3301, 0.4972, 0.0139], ["N", 0.4978, 0.8293, 0.0132], ["N", 0.4994, 0.332, 0.015], ["N", 0.6626, 0.6635, 0.0129], ["N", 0.8306, 0.9958, 0.014], ["N", 0.6615, 0.1637, 0.0143], ["N", 0.8343, 0.4955, 0.0137], ["N", 0.9978, 0.8289, 0.0139], ["N", 0.9985, 0.3302, 0.0143], ["Ga", 0.1664, 0.6668, 0.0547], ["Ga", 0.3331, 0.9988, 0.0558], ["Ga", 0.1658, 0.1652, 0.0559], ["Ga", 0.3334, 0.5003, 0.0557], ["Ga", 0.4999, 0.8328, 0.0553], ["Ga", 0.5005, 0.3336, 0.0562], ["Ga", 0.6659, 0.6666, 0.0552], ["Ga", 0.8329, 0.9991, 0.0557], ["Ga", 0.6655, 0.1663, 0.0559], ["Ga", 0.834, 0.499, 0.0555], ["Ga", 0.0005, 0.8331, 0.0556], ["Ga", 0.9999, 0.3336, 0.0558], ["N", 0.0, 0.5, 0.0694], ["N", 0.1667, 0.8333, 0.0694], ["N", 0.0, 0.0, 0.0694], ["N", 0.1667, 0.3333, 0.0694], ["N", 0.3333, 0.6667, 0.0694], ["N", 0.3333, 0.1667, 0.0694], ["N", 0.5, 0.5, 0.0694], ["N", 0.6667, 0.8333, 0.0694], ["N", 0.5, 0.0, 0.0694], ["N", 0.6667, 0.3333, 0.0694], ["N", 0.8333, 0.6667, 0.0694], ["N", 0.8333, 0.1667, 0.0694], ["Ga", 0.0, 0.5, 0.1114], ["Ga", 0.1667, 0.8333, 0.1114], ["Ga", 0.0, 0.0, 0.1114], ["Ga", 0.1667, 0.3333, 0.1114], ["Ga", 0.3333, 0.6667, 0.1114], ["Ga", 0.3333, 0.1667, 0.1114], ["Ga", 0.5, 0.5, 0.1114], ["Ga", 0.6667, 0.8333, 0.1114], ["Ga", 0.5, 0.0, 0.1114], ["Ga", 0.6667, 0.3333, 0.1114], ["Ga", 0.8333, 0.6667, 0.1114], ["Ga", 0.8333, 0.1667, 0.1114], ["N", 0.1667, 0.6667, 0.1251], ["N", 0.3333, 1.0, 0.1251], ["N", 0.1667, 0.1667, 0.1251], ["N", 0.3333, 0.5, 0.1251], ["N", 0.5, 0.8333, 0.1251], ["N", 0.5, 0.3333, 0.1251], ["N", 0.6667, 0.6667, 0.1251], ["N", 0.8333, 1.0, 0.1251], ["N", 0.6667, 0.1667, 0.1251], ["N", 0.8333, 0.5, 0.1251], ["N", 0.0, 0.8333, 0.1251], ["N", 1.0, 0.3333, 0.1251], ["Ga", 0.1667, 0.6667, 0.1671], ["Ga", 0.3333, 1.0, 0.1671], ["Ga", 0.1667, 0.1667, 0.1671], ["Ga", 0.3333, 0.5, 0.1671], ["Ga", 0.5, 0.8333, 0.1671], ["Ga", 0.5, 0.3333, 0.1671], ["Ga", 0.6667, 0.6667, 0.1671], ["Ga", 0.8333, 1.0, 0.1671], ["Ga", 0.6667, 0.1667, 0.1671], ["Ga", 0.8333, 0.5, 0.1671], ["Ga", 0.0, 0.8333, 0.1671], ["Ga", 1.0, 0.3333, 0.1671], ["N", 0.0, 0.5, 0.1808], ["N", 0.1667, 0.8333, 0.1808], ["N", 0.0, 0.0, 0.1808], ["N", 0.1667, 0.3333, 0.1808], ["N", 0.3333, 0.6667, 0.1808], ["N", 0.3333, 0.1667, 0.1808], ["N", 0.5, 0.5, 0.1808], ["N", 0.6667, 0.8333, 0.1808], ["N", 0.5, 0.0, 0.1808], ["N", 0.6667, 0.3333, 0.1808], ["N", 0.8333, 0.6667, 0.1808], ["N", 0.8333, 0.1667, 0.1808], ["Ga", 0.0, 0.5, 0.2228], ["Ga", 0.1667, 0.8333, 0.2228], ["Ga", 0.0, 0.0, 0.2228], ["Ga", 0.1667, 0.3333, 0.2228], ["Ga", 0.3333, 0.6667, 0.2228], ["Ga", 0.3333, 0.1667, 0.2228], ["Ga", 0.5, 0.5, 0.2228], ["Ga", 0.6667, 0.8333, 0.2228], ["Ga", 0.5, 0.0, 0.2228], ["Ga", 0.6667, 0.3333, 0.2228], ["Ga", 0.8333, 0.6667, 0.2228], ["Ga", 0.8333, 0.1667, 0.2228], ["N", 0.1667, 0.6667, 0.2365], ["N", 0.3333, 1.0, 0.2365], ["N", 0.1667, 0.1667, 0.2365], ["N", 0.3333, 0.5, 0.2365], ["N", 0.5, 0.8333, 0.2365], ["N", 0.5, 0.3333, 0.2365], ["N", 0.6667, 0.6667, 0.2365], ["N", 0.8333, 1.0, 0.2365], ["N", 0.6667, 0.1667, 0.2365], ["N", 0.8333, 0.5, 0.2365], ["N", 0.0, 0.8333, 0.2365], ["N", 1.0, 0.3333, 0.2365], ["H", 0.3333, 1.0, 0.2584], ["H", 0.1667, 0.1667, 0.2584], ["H", 0.3333, 0.5, 0.2584], ["H", 0.5, 0.8333, 0.2584], ["H", 0.6667, 0.6667, 0.2584], ["H", 0.6667, 0.1667, 0.2584], ["H", 0.8333, 0.5, 0.2584], ["H", 0.0, 0.8333, 0.2584], ["H", 1.0, 0.3333, 0.2584], ["La", 0.0825, 0.3142, 0.8736], ["La", 0.8056, 0.0083, 0.7964], ["O", 0.5152, 0.886, 0.7799], ["O", 0.5309, 0.4026, 0.8516], ["O", 0.4931, 0.1474, 0.9118], ["O", 0.4969, 0.6688, 0.7462], ["O", 0.9816, 0.9316, 0.8208], ["O", 0.3317, 0.4466, 0.6874], ["O", 0.159, 0.8648, 0.96], ["O", 0.0155, 0.7655, 0.9063], ["Sn", 0.448, 0.2026, 0.8741], ["Sn", 0.1399, 0.0349, 0.7923], ["O", 0.3769, 0.4857, 0.7956], ["O", 0.889, 0.9375, 0.9044], ["O", 0.85, 0.1299, 0.8473], ["O", 0.1539, 0.8225, 0.6423], ["O", 0.7249, 0.2815, 0.747], ["O", 0.4861, 0.7218, 0.8979], ["O", 0.9751, 0.4787, 0.6369], ["Sn", 0.8341, 0.0025, 0.6653], ["O", 0.1757, 0.3504, 0.6389], ["La", 0.0144, 0.1185, 0.7295], ["O", 0.7855, 0.469, 0.9092], ["O", 0.6014, 0.1791, 0.8545], ["O", 0.3998, 0.3361, 0.742], ["O", 0.2408, 0.6212, 0.7924], ["Sn", 0.024, 0.3683, 0.6615], ["O", 0.5233, 0.5172, 0.6409], ["O", 0.794, 0.949, 0.7481], ["Sn", 0.6527, 0.4872, 0.9391], ["Sn", 0.8469, 0.0398, 0.937], ["O", 0.6686, 0.8341, 0.6433], ["O", 0.3521, 0.6746, 0.6391], ["O", 0.0189, 0.5565, 0.7457], ["O", 0.6618, 0.8492, 0.9587], ["O", 0.0106, 0.4806, 0.9591], ["La", 0.4612, 0.0414, 0.8096], ["O", 0.4402, 0.1055, 0.7456], ["O", 0.0357, 0.2034, 0.681], ["Sn", 0.31, 0.2874, 0.936], ["O", 0.8932, 0.8958, 0.6933], ["O", 0.9539, 0.6539, 0.7879], ["O", 0.6159, 0.623, 0.6926], ["O", 0.3442, 0.853, 0.9129], ["Sn", 0.1494, 0.7241, 0.7744], ["O", 0.6897, 0.7013, 0.8595], ["O", 0.668, 0.3397, 0.9609], ["Sn", 0.3664, 0.4839, 0.7299], ["O", 0.9547, 0.3659, 0.7948], ["O", 0.0534, 0.1582, 0.7794], ["O", 0.3577, 0.5118, 0.8579], ["Sn", 0.348, 0.3546, 0.8305], ["O", 0.8061, 0.1551, 0.9635], ["O", 0.3956, 0.978, 0.6935], ["O", 0.7482, 0.4117, 0.812], ["O", 0.8441, 0.1685, 0.6414], ["Sn", 0.4916, 0.6536, 0.6649], ["La", 0.7356, 0.2413, 0.922], ["La", 0.6236, 0.1645, 0.6714], ["O", 0.173, 0.3212, 0.9623], ["O", 0.9104, 0.394, 0.8658], ["La", 0.748, 0.7241, 0.7357], ["O", 0.2644, 0.2075, 0.8635], ["O", 0.1261, 0.5489, 0.9004], ["O", 0.6889, 0.6555, 0.9166], ["Sn", 0.3094, 0.805, 0.6668], ["O", 0.9012, 0.3701, 0.6926], ["O", 0.3283, 0.1868, 0.8062], ["Sn", 0.9636, 0.5755, 0.888], ["O", 0.8544, 0.6183, 0.6937], ["O", 0.6653, 0.9939, 0.9135], ["O", 0.4869, 0.8141, 0.835], ["O", 0.2589, 0.4089, 0.9125], ["O", 0.4452, 0.7642, 0.6912], ["O", 0.1477, 0.3169, 0.8257], ["Sn", 0.2387, 0.2487, 0.6687], ["La", 0.7867, 0.643, 0.8214], ["O", 0.6728, 0.7457, 0.797], ["Sn", 0.8945, 0.7962, 0.932], ["La", 0.698, 0.9117, 0.8692], ["Sn", 0.5246, 0.5623, 0.8834], ["O", 0.1708, 0.3936, 0.7446], ["O", 0.6701, 0.3578, 0.6409], ["Sn", 0.4688, 0.7014, 0.7964], ["O", 0.4697, 0.9713, 0.6412], ["O", 0.9465, 0.2181, 0.9139], ["La", 0.3033, 0.7473, 0.8677], ["O", 0.2072, 0.1152, 0.7012], ["O", 0.7223, 0.0384, 0.6938], ["Sn", 0.4931, 0.8296, 0.935], ["O", 0.4755, 0.9781, 0.9605], ["O", 0.488, 0.3848, 0.908], ["O", 0.4802, 0.4632, 0.9607], ["O", 0.1627, 0.5967, 0.6806], ["Sn", 0.0051, 0.5742, 0.7041], ["O", 0.0521, 0.7032, 0.8549], ["O", 0.8223, 0.6468, 0.9621], ["Sn", 0.8441, 0.4436, 0.7727], ["Sn", 0.6788, 0.5072, 0.6676], ["Sn", 0.1474, 0.3959, 0.7876], ["Sn", 0.7899, 0.2742, 0.8333], ["Sn", 0.3235, 0.0008, 0.9364], ["O", 0.5883, 0.3396, 0.6951], ["Sn", 0.5657, 0.3146, 0.7383], ["O", 0.3353, 0.1879, 0.6425], ["O", 0.1112, 0.8072, 0.6979], ["O", 0.6939, 0.1331, 0.8022], ["Sn", 0.259, 0.9833, 0.7229], ["O", 0.9538, 0.9645, 0.9601], ["O", 0.1045, 0.9695, 0.7506], ["La", 0.5369, 0.9198, 0.7314], ["O", 0.3364, 0.6553, 0.9583], ["O", 0.8306, 0.6717, 0.6412], ["O", 0.704, 0.5089, 0.7564], ["O", 0.3261, 0.9902, 0.8589], ["La", 0.1031, 0.9486, 0.8683], ["O", 0.2732, 0.8205, 0.7416], ["O", 0.2188, 0.8996, 0.798], ["O", 0.3523, 0.1694, 0.963], ["Sn", 0.1674, 0.4835, 0.939], ["O", 0.2232, 0.0925, 0.9146], ["O", 0.9867, 0.9796, 0.6416], ["Sn", 0.987, 0.8168, 0.6668]]}, "structure_after_r2scan": {"lattice_angstrom": [[9.567, 5.524, 0.0], [-9.567, 5.524, 0.0], [0.0, 0.0, 46.635]], "sites_fractional": [["Ga", 0.9995, 0.5026, 0.5996], ["Ga", 0.1665, 0.8351, 0.6024], ["Ga", 0.0, 0.0005, 0.6014], ["Ga", 0.1678, 0.3368, 0.5993], ["Ga", 0.3356, 0.6681, 0.5998], ["Ga", 0.333, 0.1712, 0.6032], ["Ga", 0.5026, 0.5016, 0.6009], ["Ga", 0.6665, 0.8353, 0.6025], ["Ga", 0.4949, 0.9966, 0.6021], ["Ga", 0.6692, 0.3412, 0.6016], ["Ga", 0.8335, 0.6692, 0.601], ["Ga", 0.8347, 0.1706, 0.6009], ["N", 0.1694, 0.6709, 0.5877], ["N", 0.3312, 0.0033, 0.5886], ["N", 0.1655, 0.1673, 0.588], ["N", 0.3368, 0.5019, 0.5871], ["N", 0.5029, 0.836, 0.5872], ["N", 0.4998, 0.3347, 0.5878], ["N", 0.6677, 0.6706, 0.5878], ["N", 0.8331, 0.0017, 0.5885], ["N", 0.6649, 0.1687, 0.5894], ["N", 0.8332, 0.5046, 0.5867], ["N", 0.0011, 0.8351, 0.5881], ["N", 0.0002, 0.3345, 0.5866], ["Ga", 0.1672, 0.6678, 0.5459], ["Ga", 0.3329, 0.0006, 0.5466], ["Ga", 0.1668, 0.1663, 0.5461], ["Ga", 0.3343, 0.5005, 0.5455], ["Ga", 0.5011, 0.8342, 0.5459], ["Ga", 0.4997, 0.3332, 0.5462], ["Ga", 0.6669, 0.6675, 0.546], ["Ga", 0.833, 0.9998, 0.5463], ["Ga", 0.666, 0.1669, 0.5467], ["Ga", 0.8329, 0.5006, 0.5455], ["Ga", 0.0004, 0.8333, 0.5461], ["Ga", 0.9999, 0.3332, 0.5453], ["N", 0.0, 0.5, 0.5322], ["N", 0.1667, 0.8333, 0.5322], ["N", 0.0, 0.0, 0.5322], ["N", 0.1667, 0.3333, 0.5322], ["N", 0.3333, 0.6667, 0.5322], ["N", 0.3333, 0.1667, 0.5322], ["N", 0.5, 0.5, 0.5322], ["N", 0.6667, 0.8333, 0.5322], ["N", 0.5, 0.0, 0.5322], ["N", 0.6667, 0.3333, 0.5322], ["N", 0.8333, 0.6667, 0.5322], ["N", 0.8333, 0.1667, 0.5322], ["Ga", 0.0, 0.5, 0.4903], ["Ga", 0.1667, 0.8333, 0.4903], ["Ga", 0.0, 0.0, 0.4903], ["Ga", 0.1667, 0.3333, 0.4903], ["Ga", 0.3333, 0.6667, 0.4903], ["Ga", 0.3333, 0.1667, 0.4903], ["Ga", 0.5, 0.5, 0.4903], ["Ga", 0.6667, 0.8333, 0.4903], ["Ga", 0.5, 0.0, 0.4903], ["Ga", 0.6667, 0.3333, 0.4903], ["Ga", 0.8333, 0.6667, 0.4903], ["Ga", 0.8333, 0.1667, 0.4903], ["N", 0.1667, 0.6667, 0.4765], ["N", 0.3333, 1.0, 0.4765], ["N", 0.1667, 0.1667, 0.4765], ["N", 0.3333, 0.5, 0.4765], ["N", 0.5, 0.8333, 0.4765], ["N", 0.5, 0.3333, 0.4765], ["N", 0.6667, 0.6667, 0.4765], ["N", 0.8333, 1.0, 0.4765], ["N", 0.6667, 0.1667, 0.4765], ["N", 0.8333, 0.5, 0.4765], ["N", 0.0, 0.8333, 0.4765], ["N", 1.0, 0.3333, 0.4765], ["Ga", 0.1667, 0.6667, 0.4346], ["Ga", 0.3333, 1.0, 0.4346], ["Ga", 0.1667, 0.1667, 0.4346], ["Ga", 0.3333, 0.5, 0.4346], ["Ga", 0.5, 0.8333, 0.4346], ["Ga", 0.5, 0.3333, 0.4346], ["Ga", 0.6667, 0.6667, 0.4346], ["Ga", 0.8333, 1.0, 0.4346], ["Ga", 0.6667, 0.1667, 0.4346], ["Ga", 0.8333, 0.5, 0.4346], ["Ga", 0.0, 0.8333, 0.4346], ["Ga", 1.0, 0.3333, 0.4346], ["N", 0.0, 0.5, 0.4208], ["N", 0.1667, 0.8333, 0.4208], ["N", 0.0, 0.0, 0.4208], ["N", 0.1667, 0.3333, 0.4208], ["N", 0.3333, 0.6667, 0.4208], ["N", 0.3333, 0.1667, 0.4208], ["N", 0.5, 0.5, 0.4208], ["N", 0.6667, 0.8333, 0.4208], ["N", 0.5, 0.0, 0.4208], ["N", 0.6667, 0.3333, 0.4208], ["N", 0.8333, 0.6667, 0.4208], ["N", 0.8333, 0.1667, 0.4208], ["Ga", 0.0, 0.5, 0.3789], ["Ga", 0.1667, 0.8333, 0.3789], ["Ga", 0.0, 0.0, 0.3789], ["Ga", 0.1667, 0.3333, 0.3789], ["Ga", 0.3333, 0.6667, 0.3789], ["Ga", 0.3333, 0.1667, 0.3789], ["Ga", 0.5, 0.5, 0.3789], ["Ga", 0.6667, 0.8333, 0.3789], ["Ga", 0.5, 0.0, 0.3789], ["Ga", 0.6667, 0.3333, 0.3789], ["Ga", 0.8333, 0.6667, 0.3789], ["Ga", 0.8333, 0.1667, 0.3789], ["N", 0.1667, 0.6667, 0.3651], ["N", 0.3333, 1.0, 0.3651], ["N", 0.1667, 0.1667, 0.3651], ["N", 0.3333, 0.5, 0.3651], ["N", 0.5, 0.8333, 0.3651], ["N", 0.5, 0.3333, 0.3651], ["N", 0.6667, 0.6667, 0.3651], ["N", 0.8333, 1.0, 0.3651], ["N", 0.6667, 0.1667, 0.3651], ["N", 0.8333, 0.5, 0.3651], ["N", 0.0, 0.8333, 0.3651], ["N", 1.0, 0.3333, 0.3651], ["H", 0.3333, 1.0, 0.3433], ["H", 0.1667, 0.1667, 0.3433], ["H", 0.3333, 0.5, 0.3433], ["H", 0.5, 0.8333, 0.3433], ["H", 0.6667, 0.6667, 0.3433], ["H", 0.6667, 0.1667, 0.3433], ["H", 0.8333, 0.5, 0.3433], ["H", 0.0, 0.8333, 0.3433], ["H", 1.0, 0.3333, 0.3433], ["Ga", 0.0011, 0.4965, 0.9984], ["Ga", 0.1658, 0.835, 0.9978], ["Ga", 0.9959, 0.9938, 0.0006], ["Ga", 0.1646, 0.3268, 0.002], ["Ga", 0.333, 0.665, 0.9993], ["Ga", 0.3351, 0.1643, 0.0022], ["Ga", 0.4957, 0.4944, 0.9997], ["Ga", 0.666, 0.8333, 0.9988], ["Ga", 0.4978, 0.9974, 0.0003], ["Ga", 0.6651, 0.3316, 0.0002], ["Ga", 0.8333, 0.6632, 0.0017], ["Ga", 0.8301, 0.1654, 0.0021], ["N", 0.1668, 0.6675, 0.0123], ["N", 0.332, 0.9964, 0.0144], ["N", 0.164, 0.1595, 0.0141], ["N", 0.332, 0.4983, 0.0137], ["N", 0.4992, 0.8303, 0.0133], ["N", 0.5005, 0.3331, 0.0149], ["N", 0.6638, 0.6644, 0.0127], ["N", 0.8315, 0.9972, 0.0142], ["N", 0.662, 0.1649, 0.0143], ["N", 0.8354, 0.4969, 0.0137], ["N", 0.9987, 0.8303, 0.014], ["N", 0.9998, 0.331, 0.0144], ["Ga", 0.1666, 0.6671, 0.0546], ["Ga", 0.3329, 0.9988, 0.0557], ["Ga", 0.166, 0.1654, 0.056], ["Ga", 0.3338, 0.5005, 0.0556], ["Ga", 0.4999, 0.8329, 0.0553], ["Ga", 0.5006, 0.3338, 0.056], ["Ga", 0.6659, 0.6666, 0.0551], ["Ga", 0.8329, 0.9993, 0.0557], ["Ga", 0.6654, 0.1665, 0.0558], ["Ga", 0.8341, 0.4992, 0.0555], ["Ga", 0.0006, 0.8332, 0.0556], ["Ga", 1.0, 0.3337, 0.0559], ["N", 0.0, 0.5, 0.0694], ["N", 0.1667, 0.8333, 0.0694], ["N", 0.0, 0.0, 0.0694], ["N", 0.1667, 0.3333, 0.0694], ["N", 0.3333, 0.6667, 0.0694], ["N", 0.3333, 0.1667, 0.0694], ["N", 0.5, 0.5, 0.0694], ["N", 0.6667, 0.8333, 0.0694], ["N", 0.5, 0.0, 0.0694], ["N", 0.6667, 0.3333, 0.0694], ["N", 0.8333, 0.6667, 0.0694], ["N", 0.8333, 0.1667, 0.0694], ["Ga", 0.0, 0.5, 0.1114], ["Ga", 0.1667, 0.8333, 0.1114], ["Ga", 0.0, 0.0, 0.1114], ["Ga", 0.1667, 0.3333, 0.1114], ["Ga", 0.3333, 0.6667, 0.1114], ["Ga", 0.3333, 0.1667, 0.1114], ["Ga", 0.5, 0.5, 0.1114], ["Ga", 0.6667, 0.8333, 0.1114], ["Ga", 0.5, 0.0, 0.1114], ["Ga", 0.6667, 0.3333, 0.1114], ["Ga", 0.8333, 0.6667, 0.1114], ["Ga", 0.8333, 0.1667, 0.1114], ["N", 0.1667, 0.6667, 0.1251], ["N", 0.3333, 1.0, 0.1251], ["N", 0.1667, 0.1667, 0.1251], ["N", 0.3333, 0.5, 0.1251], ["N", 0.5, 0.8333, 0.1251], ["N", 0.5, 0.3333, 0.1251], ["N", 0.6667, 0.6667, 0.1251], ["N", 0.8333, 1.0, 0.1251], ["N", 0.6667, 0.1667, 0.1251], ["N", 0.8333, 0.5, 0.1251], ["N", 0.0, 0.8333, 0.1251], ["N", 1.0, 0.3333, 0.1251], ["Ga", 0.1667, 0.6667, 0.1671], ["Ga", 0.3333, 1.0, 0.1671], ["Ga", 0.1667, 0.1667, 0.1671], ["Ga", 0.3333, 0.5, 0.1671], ["Ga", 0.5, 0.8333, 0.1671], ["Ga", 0.5, 0.3333, 0.1671], ["Ga", 0.6667, 0.6667, 0.1671], ["Ga", 0.8333, 1.0, 0.1671], ["Ga", 0.6667, 0.1667, 0.1671], ["Ga", 0.8333, 0.5, 0.1671], ["Ga", 0.0, 0.8333, 0.1671], ["Ga", 1.0, 0.3333, 0.1671], ["N", 0.0, 0.5, 0.1808], ["N", 0.1667, 0.8333, 0.1808], ["N", 0.0, 0.0, 0.1808], ["N", 0.1667, 0.3333, 0.1808], ["N", 0.3333, 0.6667, 0.1808], ["N", 0.3333, 0.1667, 0.1808], ["N", 0.5, 0.5, 0.1808], ["N", 0.6667, 0.8333, 0.1808], ["N", 0.5, 0.0, 0.1808], ["N", 0.6667, 0.3333, 0.1808], ["N", 0.8333, 0.6667, 0.1808], ["N", 0.8333, 0.1667, 0.1808], ["Ga", 0.0, 0.5, 0.2228], ["Ga", 0.1667, 0.8333, 0.2228], ["Ga", 0.0, 0.0, 0.2228], ["Ga", 0.1667, 0.3333, 0.2228], ["Ga", 0.3333, 0.6667, 0.2228], ["Ga", 0.3333, 0.1667, 0.2228], ["Ga", 0.5, 0.5, 0.2228], ["Ga", 0.6667, 0.8333, 0.2228], ["Ga", 0.5, 0.0, 0.2228], ["Ga", 0.6667, 0.3333, 0.2228], ["Ga", 0.8333, 0.6667, 0.2228], ["Ga", 0.8333, 0.1667, 0.2228], ["N", 0.1667, 0.6667, 0.2365], ["N", 0.3333, 1.0, 0.2365], ["N", 0.1667, 0.1667, 0.2365], ["N", 0.3333, 0.5, 0.2365], ["N", 0.5, 0.8333, 0.2365], ["N", 0.5, 0.3333, 0.2365], ["N", 0.6667, 0.6667, 0.2365], ["N", 0.8333, 1.0, 0.2365], ["N", 0.6667, 0.1667, 0.2365], ["N", 0.8333, 0.5, 0.2365], ["N", 0.0, 0.8333, 0.2365], ["N", 1.0, 0.3333, 0.2365], ["H", 0.3333, 1.0, 0.2584], ["H", 0.1667, 0.1667, 0.2584], ["H", 0.3333, 0.5, 0.2584], ["H", 0.5, 0.8333, 0.2584], ["H", 0.6667, 0.6667, 0.2584], ["H", 0.6667, 0.1667, 0.2584], ["H", 0.8333, 0.5, 0.2584], ["H", 0.0, 0.8333, 0.2584], ["H", 1.0, 0.3333, 0.2584], ["La", 0.0893, 0.3139, 0.8744], ["La", 0.8176, 0.0128, 0.7972], ["O", 0.509, 0.8936, 0.7797], ["O", 0.5443, 0.4206, 0.85], ["O", 0.4948, 0.1481, 0.9127], ["O", 0.4961, 0.6777, 0.746], ["O", 0.9981, 0.9552, 0.8215], ["O", 0.3318, 0.4511, 0.6871], ["O", 0.1552, 0.8649, 0.9594], ["O", 0.0184, 0.7699, 0.905], ["Sn", 0.4602, 0.2137, 0.8749], ["Sn", 0.1509, 0.0512, 0.7921], ["O", 0.3865, 0.498, 0.796], ["O", 0.8918, 0.9415, 0.9053], ["O", 0.8642, 0.1399, 0.849], ["O", 0.1545, 0.8271, 0.6428], ["O", 0.7236, 0.2847, 0.7482], ["O", 0.4966, 0.7261, 0.8987], ["O", 0.98, 0.4867, 0.6375], ["Sn", 0.8325, 0.0052, 0.6653], ["O", 0.173, 0.3526, 0.6389], ["La", 0.0155, 0.1264, 0.7296], ["O", 0.7984, 0.4748, 0.9089], ["O", 0.6256, 0.2022, 0.8587], ["O", 0.4073, 0.35, 0.7425], ["O", 0.2431, 0.6279, 0.7926], ["Sn", 0.0192, 0.3676, 0.6615], ["O", 0.5232, 0.519, 0.6409], ["O", 0.7993, 0.958, 0.7484], ["Sn", 0.6631, 0.4928, 0.9385], ["Sn", 0.8494, 0.0428, 0.9373], ["O", 0.6692, 0.8372, 0.6432], ["O", 0.3533, 0.6772, 0.639], ["O", 0.0185, 0.5687, 0.7462], ["O", 0.6641, 0.8514, 0.9589], ["O", 0.0165, 0.4816, 0.9596], ["La", 0.4694, 0.056, 0.8097], ["O", 0.4417, 0.1133, 0.7446], ["O", 0.0338, 0.2053, 0.681], ["Sn", 0.3179, 0.2887, 0.9358], ["O", 0.8889, 0.898, 0.6933], ["O", 0.9561, 0.6512, 0.7918], ["O", 0.6152, 0.6246, 0.6926], ["O", 0.3466, 0.8522, 0.9127], ["Sn", 0.1501, 0.7325, 0.7761], ["O", 0.6998, 0.7108, 0.8584], ["O", 0.6736, 0.3441, 0.9607], ["Sn", 0.3682, 0.4923, 0.7293], ["O", 0.9578, 0.3691, 0.7945], ["O", 0.0622, 0.1726, 0.7793], ["O", 0.3674, 0.522, 0.8589], ["Sn", 0.356, 0.3667, 0.8308], ["O", 0.805, 0.1552, 0.9637], ["O", 0.3928, 0.9801, 0.6933], ["O", 0.7387, 0.398, 0.8109], ["O", 0.8446, 0.1732, 0.6414], ["Sn", 0.4929, 0.6568, 0.6646], ["La", 0.7376, 0.2438, 0.9217], ["La", 0.6218, 0.1673, 0.6715], ["O", 0.1782, 0.3206, 0.9627], ["O", 0.9325, 0.4115, 0.8636], ["La", 0.7457, 0.7317, 0.7359], ["O", 0.279, 0.2192, 0.8634], ["O", 0.133, 0.547, 0.9015], ["O", 0.6985, 0.6591, 0.9158], ["Sn", 0.3138, 0.8098, 0.6662], ["O", 0.9085, 0.3787, 0.6938], ["O", 0.3386, 0.203, 0.8054], ["Sn", 0.9788, 0.5828, 0.8881], ["O", 0.8547, 0.6201, 0.6932], ["O", 0.6684, 0.9974, 0.914], ["O", 0.5003, 0.82, 0.8344], ["O", 0.268, 0.411, 0.9129], ["O", 0.4515, 0.7718, 0.6907], ["O", 0.1572, 0.3309, 0.826], ["Sn", 0.2372, 0.253, 0.6686], ["La", 0.7544, 0.6195, 0.8188], ["O", 0.6763, 0.7522, 0.7942], ["Sn", 0.9074, 0.8048, 0.9323], ["La", 0.7073, 0.921, 0.8695], ["Sn", 0.538, 0.5716, 0.8834], ["O", 0.1751, 0.4044, 0.7446], ["O", 0.6714, 0.3604, 0.6409], ["Sn", 0.4717, 0.7113, 0.7956], ["O", 0.4717, 0.9753, 0.641], ["O", 0.9528, 0.2253, 0.9152], ["La", 0.3154, 0.7393, 0.8675], ["O", 0.2083, 0.1225, 0.7011], ["O", 0.7229, 0.0452, 0.6936], ["Sn", 0.4961, 0.8313, 0.9352], ["O", 0.4713, 0.9736, 0.961], ["O", 0.4982, 0.3882, 0.9069], ["O", 0.4873, 0.4635, 0.9601], ["O", 0.1698, 0.6115, 0.6817], ["Sn", 0.0098, 0.5842, 0.7045], ["O", 0.0901, 0.7163, 0.8569], ["O", 0.8289, 0.6525, 0.9619], ["Sn", 0.8483, 0.448, 0.7731], ["Sn", 0.6797, 0.5107, 0.6674], ["Sn", 0.1524, 0.4041, 0.7876], ["Sn", 0.8022, 0.2813, 0.8339], ["Sn", 0.3238, 0.9994, 0.936], ["O", 0.5908, 0.3449, 0.6953], ["Sn", 0.5694, 0.3233, 0.7384], ["O", 0.3317, 0.191, 0.6422], ["O", 0.1045, 0.8163, 0.6993], ["O", 0.7004, 0.1282, 0.8055], ["Sn", 0.258, 0.9889, 0.7228], ["O", 0.957, 0.9689, 0.9607], ["O", 0.108, 0.98, 0.7511], ["La", 0.5341, 0.9267, 0.7317], ["O", 0.3404, 0.655, 0.9585], ["O", 0.8306, 0.6753, 0.6411], ["O", 0.7091, 0.5174, 0.7575], ["O", 0.3477, 0.0094, 0.8572], ["La", 0.119, 0.9489, 0.8658], ["O", 0.2696, 0.8274, 0.7424], ["O", 0.223, 0.911, 0.7989], ["O", 0.3529, 0.1675, 0.9631], ["Sn", 0.1713, 0.4805, 0.9396], ["O", 0.2265, 0.0935, 0.9141], ["O", 0.9863, 0.9834, 0.6418], ["Sn", 0.9854, 0.8207, 0.667]]}, "definitions": "The barrier for holes is the channel's valence edge less the insulator's, and that for electrons is the insulator's conduction edge less the channel's. By our own rule, the glass's valence edge passes over one filled level for every 20 anions, which in oxides usually puts it 0.2 to 0.7 eV under the highest, and with nitrogen can put it further. Its conduction edge passes over up to as many empty levels that are spread over fewer than ten atoms.", "run_times": ["r²SCAN and HSE06 on the channel's crystal (4 atoms): 11 s on 16 vCPUs (Intel Xeon).", "melt, quench and vibrations of the glass with PET-MAD, 6 runs (114 atoms): 973 to 2,774 s each on 4 vCPUs (AMD EPYC, Intel Xeon).", "r²SCAN relaxation of the glass in the DFT code, 6 runs (114 atoms): 178 to 932 s each on 16 vCPUs (AMD EPYC, Intel Xeon).", "levels of the glass in the DFT code, once with HSE06 and twice with dielectric-dependent PBE0, 6 runs (114 atoms): 423 to 770 s each on 16 vCPUs (AMD EPYC, Intel Xeon).", "melt and quench of the insulator on the channel with PET-MAD, 10 runs (291 atoms): 539 to 1,801 s each on 16 vCPUs (AMD EPYC, Intel Xeon).", "r²SCAN relaxation of the stack in the DFT code, 10 runs (381 atoms): 445 to 989 s each on 16 vCPUs (Intel Xeon)."]}